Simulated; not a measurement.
{"reaction": "CoH(CO)4 → Co(CO)4 + H", "what": "Loss of H from tetracarbonylhydridocobalt as a radical, in the gas", "ligands": {"CO": "carbonyl"}, "about": "Each species is calculated as one uncharged molecule in vacuum, in its lowest form found, whatever its form in a real solid, liquid or vapour. Molecules are chosen to fill series, and some have never been made.", "series": ["Loss of X from Co(CO)4X as a radical, in the gas"], "method": {"program": "The DFT code, in Gaussian basis sets, with all electrons and scalar relativity (X2C).", "structures": "Shapes, conformers and spins were searched with the learned potential OrbMol-v2. The lowest few of each spin were then relaxed in PBE0-D3(BJ), which also gave the harmonic vibrations. That used x2c-TZVPPall on C and H, and the energies' basis on other atoms.", "energies": "Single points on those structures, each with a search for lower electronic states, in x2c-TZVPPall (quadruple zeta from K on) with added diffuse functions, and with no counterpoise correction. Open shells are unrestricted, and so is a singlet where that lowers it. Each species has the spin that is lowest in ωB97M-V, which is the main method. ωB97M(2) is a double hybrid. Its second-order term can fail badly for a partly filled d shell, above all in the first row.", "CCSD(T)": "On restricted Hartree–Fock orbitals, in x2c-TZVPPall, plus MP2's change on going to x2c-QZVPPall with added diffuse functions. Hf to Hg instead have cc-pwCVTZ-PP and cc-pwCVQZ-PP, with core potentials. The valence is correlated, with any shells just under it, and the rest is frozen. It isn't extrapolated to a complete basis.", "thermal_terms": "An ideal gas at 1 bar, of rigid rotors with PBE0-D3(BJ)'s unscaled harmonic vibrations. The entropy of modes under about 100 cm⁻¹ is damped by Grimme's formula. Only one conformer counts, so entropies and free energies of floppy molecules are rough. All the methods share these terms, and the spin–orbit shift.", "charges_and_bond_orders": "Intrinsic charges and spin populations come from the DFT code's own form of intrinsic atomic orbitals, and bond orders are Wiberg–Mayer indices in similar orbitals.", "spin_orbit_coupling": "Only degenerate radicals' first-order lowering is counted, from their PBE0 orbitals, or for a free atom from the DFT code's built-in PBE atom."}, "check_against_measurements": "This reaction counts as unchecked, as the check had too few cases like it. On 30 measured transition metals' bond enthalpies (nearly all to F, Cl or methyl, and none of them to Zr or Hf), ωB97M-V is off by a mean of 18 kJ/mol (4.8%), and passes the marks that were set beforehand.", "check_of_the_search": "Of 139 random reactions that were searched again, with 2.5 times the effort and other random starts, 0 of 263 species and 2 of 32 saddles came out over 4 kJ/mol lower. The largest fall in a barrier was 41 kJ/mol (13%). The reaction enthalpies moved by a mean of 0.1 kJ/mol (0.04%). That leaves out 1 whose repeat hadn't ended.", "doubts": ["Some of these results are doubtful; see the notes after them."], "products_less_reactants": {"enthalpy_at_298_K_kJ_per_mol": {"ωB97M-V": 249.6, "PBE0-D3(BJ)": 243.3, "r²SCAN-D4": 265.3, "ωB97M(2)": 312.1, "CCSD(T)": 275.1}, "agreement": "The 5 values agree on its sign. They span 69 kJ/mol, or 28% of ωB97M-V's.", "its_parts_kJ_per_mol": {"ωB97M-V electronic energy": 267.6, "spin–orbit shift": 0.0, "PBE0-D3(BJ) zero-point energy": -25.0, "heating to 298 K": 6.9}, "PBE0-D3(BJ)_entropy_at_298_K_J_per_mol_K": 126, "ωB97M-V_Gibbs_energy_at_1_bar_kJ_per_mol": {"298 K": 212, "500 K": 186, "700 K": 160}, "D3(BJ)_dispersion's_part_of_PBE0's_value_kJ_per_mol": 3.2}, "the_broken_bond_in_PBE0-D3(BJ)": {"ligand": "H", "distances_Å": {"Co–H": 1.468}, "bond_order": 0.52, "relaxed_force_constant_N_per_m": 253, "ligand's_intrinsic_charge_e": -0.1, "ligand's_Bader_charge_e": -0.09, "electronic_energy_to_part_the_unrelaxed_fragments_kJ_per_mol": 267, "their_relaxation_afterwards_kJ_per_mol": {"the rest": -6, "the ligand": 0}}, "ceilings_on_the_rate": {"method": "A rough ceiling, as no path was searched: the equilibrium constant, times the rate at which the two products would rejoin if every collision of hard spheres 5 Å across did so, and at most kT/h. A barrier to rejoining, a change of spin or the need to line up makes the real rate lower, perhaps by powers of ten. It's the forward rate alone, in the high-pressure limit, so a small molecule at a reactor's pressure can be far slower, and a surface far faster. The rates aren't checked against measurements, and an error of 10 kJ/mol changes one 8-fold at 300 °C. The methods share their entropies, whose error can be tenfold too, and isn't in the spread.", "200 °C": {"log10_of_the_rate_per_s": {"ωB97M-V": -10.4, "PBE0-D3(BJ)": -9.7, "r²SCAN-D4": -12.1, "ωB97M(2)": -17.3, "CCSD(T)": -13.2}, "spread_across_methods_in_powers_of_ten": 7.6, "in_ωB97M-V": {"set_by": "the products' parting", "ΔH_kJ_per_mol": 252, "log10_of_the_prefactor_of_exp(−ΔH/RT)_per_s": 17.5}}, "300 °C": {"log10_of_the_rate_per_s": {"ωB97M-V": -5.6, "PBE0-D3(BJ)": -5.0, "r²SCAN-D4": -7.0, "ωB97M(2)": -11.3, "CCSD(T)": -7.9}, "spread_across_methods_in_powers_of_ten": 6.3, "in_ωB97M-V": {"set_by": "the products' parting", "ΔH_kJ_per_mol": 253, "log10_of_the_prefactor_of_exp(−ΔH/RT)_per_s": 17.5}}, "400 °C": {"log10_of_the_rate_per_s": {"ωB97M-V": -2.2, "PBE0-D3(BJ)": -1.7, "r²SCAN-D4": -3.4, "ωB97M(2)": -7.0, "CCSD(T)": -4.2}, "spread_across_methods_in_powers_of_ten": 5.3, "in_ωB97M-V": {"set_by": "the products' parting", "ΔH_kJ_per_mol": 254, "log10_of_the_prefactor_of_exp(−ΔH/RT)_per_s": 17.5}}}, "species": [{"species": "CoH(CO)4", "name": "tetracarbonylhydridocobalt", "formula": "C4HCoO4", "spin": "singlet", "spins_tried": ["singlet", "triplet"], "starts_relaxed": {"by the learned potential": 22, "by DFT, until clearly higher": 3}, "in_PBE0-D3(BJ)": {"bonds_to_the_centre": [{"ligand": "H", "count": 1, "distances_Å": {"Co–H": 1.468}, "bond_order": 0.52, "relaxed_force_constant_N_per_m": 253, "ligand's_intrinsic_charge_e": -0.1}, {"ligand": "CO", "count": 4, "distances_Å": {"Co–C": 1.773}, "bond_order": 0.67, "relaxed_force_constant_N_per_m": 266, "ligand's_intrinsic_charge_e": -0.14}], "angles_degrees": {"C–Co–C": [99, 118], "C–Co–H": [81, 180]}, "centre's_charge_e": {"intrinsic": 0.62, "Bader": 0.55}, "dipole_moment_D": 0.28, "highest_filled_level_eV": -7.67, "orbital_gap_eV": 6.71, "zero_point_energy_kJ_per_mol": 109.7, "entropy_at_298_K_J_per_mol_K": 398, "strongest_harmonic_infrared_bands_[cm⁻¹,km/mol]": [[586, 162], [752, 117], [2136, 2315], [2162, 692], [2214, 65]], "atoms_Å": "Co 0.000 0.000 0.000; H 1.201 0.478 -0.695; C -0.723 0.381 -1.573; O -1.134 0.643 -2.599; C -1.458 -0.581 0.844; O -2.385 -0.951 1.381; C 0.413 1.358 1.063; O 0.723 2.238 1.710; C 0.991 -1.466 0.116; O 1.666 -2.377 0.162"}}, {"species": "Co(CO)4", "name": "tetracarbonylcobalt", "formula": "C4CoO4", "spin": "doublet", "⟨S²⟩_in_ωB97M-V": 0.78, "starts_relaxed": {"by the learned potential": 16, "by DFT, until clearly higher": 2}, "in_PBE0-D3(BJ)": {"bonds_to_the_centre": [{"ligand": "CO", "count": 3, "distances_Å": {"Co–C": 1.809}, "bond_order": 0.68, "relaxed_force_constant_N_per_m": 240, "ligand's_intrinsic_charge_e": -0.17}, {"ligand": "CO", "count": 1, "distances_Å": {"Co–C": 1.819}, "bond_order": 0.69, "relaxed_force_constant_N_per_m": 206, "ligand's_intrinsic_charge_e": -0.15}], "angles_degrees": {"C–Co–C": [98, 99, 118]}, "centre's_charge_e": {"intrinsic": 0.67, "Bader": 0.63}, "centre's_intrinsic_spin_population": 0.98, "dipole_moment_D": 0.36, "highest_filled_level_eV": -7.06, "orbital_gap_eV": 3.74, "zero_point_energy_kJ_per_mol": 84.7, "entropy_at_298_K_J_per_mol_K": 410, "strongest_harmonic_infrared_bands_[cm⁻¹,km/mol]": [[446, 22], [482, 23], [516, 185], [2121, 2592], [2133, 753]], "atoms_Å": "Co 0.000 0.000 0.000; C -1.481 -0.286 1.000; O -2.416 -0.495 1.609; C 1.608 -0.307 0.771; O 2.618 -0.530 1.238; C -0.090 1.251 -1.305; O -0.149 2.009 -2.148; C -0.088 -1.485 -1.046; O -0.144 -2.411 -1.698"}}, {"species": "H", "name": "hydrogen atom", "formula": "H", "smiles": "[H]", "spin": "doublet", "⟨S²⟩_in_ωB97M-V": 0.75}], "notes_on_the_results": {"doubts": ["ωB97M-V's reaction energy is 26 kJ/mol below CCSD(T)'s 293 (both electronic), so the main value is unsure.", "The reaction energy by ωB97M(2) lies 47 kJ/mol outside the range of ωB97M-V, PBE0-D3(BJ) and r²SCAN-D4. Either side may be wrong, as where one determinant describes a species badly.", "CCSD(T) is unsure for CoH(CO)4, whose T1 diagnostic is 0.046."]}, "run_times": ["search over shapes, conformers and spins, with the learned potential OrbMol-v2, 2 runs (9 to 10 atoms): 46 to 122 s each on 4 vCPUs (AMD EPYC).", "PBE0-D3(BJ) relaxations and vibrations, in the DFT code, 3 runs (1 to 10 atoms): 4 to 779 s each on 4 vCPUs (AMD EPYC, Intel Xeon).", "single points in four functionals, with PBE0's charges and bond orders, in the DFT code, 3 runs (1 to 10 atoms): 7 to 147 s each on 4 vCPUs (AMD EPYC, Intel Xeon).", "CCSD(T) in a triple-zeta basis, and MP2 in a quadruple-zeta one, in the DFT code (10 atoms): 193 s on 16 vCPUs (AMD EPYC).", "CCSD(T) in a triple-zeta basis, and MP2 in a quadruple-zeta one, in the DFT code, in which at least one calculation stopped for want of memory (9 atoms): 637 s on 16 vCPUs (AMD EPYC).", "CCSD(T) in a triple-zeta basis, and MP2 in a quadruple-zeta one, in the DFT code (9 atoms): 1,390 s on 32 vCPUs (AMD EPYC).", "CCSD(T) in a triple-zeta basis, and MP2 in a quadruple-zeta one, in the DFT code (1 atoms): 2 s on 4 vCPUs (AMD EPYC).", "PBE0-D3(BJ) single points of the two unrelaxed fragments, in the DFT code (9 atoms): 16 s on 4 vCPUs (AMD EPYC)."]}